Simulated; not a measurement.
{"defect": "a vacancy of C", "place": "5.8 Å into the 4H-SiC from interface 2, the C face, (000-1), of 4H-SiC under nitrided SiO₂", "stack": "nitrided SiO₂ on the polar faces of 4H-SiC", "series": ["the C vacancy in a stack of nitrided SiO₂ on the polar faces of 4H-SiC, by its depth at interface 2, the C face, (000-1), of 4H-SiC under nitrided SiO₂"], "model": "The clean cell has 283 atoms and is 11.1 × 11.1 Å in the plane. It repeats 15 Å of 4H-SiC and 12 Å of amorphous SiO₂, with no vacuum. In the plane the 4H-SiC has r²SCAN's lattice constant (a = 3.078 Å). The film is one small, fully bonded network of about 2.3 g/cm³, which stands in for the glass. It has five N atoms near interface 1, but its band edges and permittivity are taken as the pure oxide's. Interface 1 has six Si–O and five Si–N bonds to the film, with one C adatom on three Si. Interface 2 has three C–Si and three C–O bonds to the film, with eight threefold N atoms in place of C. The cell is one of 48 networks that were annealed by switching bonds under a model of springs, with three H atoms on chosen sorts of site. The learned potential PET-MAD relaxed the lowest, and r²SCAN chose among eight for a low energy, a clean gap, a small field in the channel and a usual density. The cell was aged until 47 anneals and pushes with PET-MAD proposed nothing that r²SCAN put 0.01 eV lower. r²SCAN then relaxed its atoms and its period. A real interface has many local structures, and this is only one.", "method": "Plane-wave PAW DFT in our DFT code, with waves that fade out about a cutoff of 510 eV and end at 561, the one k-point (¼, ¼, ¼) and 0.01 eV of Gaussian smearing. The meta-GGA r²SCAN and the screened hybrid HSE06 each relaxed all the atoms, at a fixed lattice. The learned potential PET-MAD, which knows no charge, relaxed 80 starts near this site and proposed 32 forms. Rough neutral single points, and then the relaxed states' orbitals, suggested which charges could be stable with the Fermi level between about -0.2 and 3.4 eV on HSE06's scale below. No charge past ±4 was tried, nor past ±2 in a cell that differs from the clean one only by an O atom or an added H. r²SCAN relaxed the likeliest forms, and some that were built by rule, with the charge +4, +3, +2, +1, 0, −1, −2, −3 or −4. In each charge that it held, it also relaxed any new form among the lowest two that another learned potential found from those forms and 32 or more distortions. That search had two rounds, whose starts and forms are counted together, repeats included. The second had more and other distortions, and handed up to twice as many forms to r²SCAN. HSE06 relaxed the lowest of them and further starts, with the charge +2, +1, 0, −1 or −2. Each charge's lowest state was then solved again, in every functional, with a free spin and a search for lower electronic states. A charge counts only if it stays at the defect. Its periodic images are removed by this study's own solution of Komsa and Pasquarello's model, with a Gaussian charge and a fitted dipole between layers of calculated permittivity, lined up at the far atoms. As a check, HSE06 relaxed each state again in a cell of twice the area, without that search. A layer's band edges are calculated apart, in the same functional on a k-mesh, and lined up by the potential at its inner atoms. They are the bulk material's, and lack a thin layer's confinement, though a monolayer's are those of the lone sheet. A crystal's have r²SCAN's shift from spin–orbit coupling, which nothing else has, and a glass's lie in the tails of its bands. No energy has vibrations or temperature.", "known_errors": "Against 10 measured levels of dangling bonds at Si and SiC under SiO₂, HSE06 was 0.58 eV off on average (28% of the gap). That failed our check, as it did no better between like cases than predicting no change. On Si its +1/0 levels were on average 0.31 eV too low (28%), and its 0/−1 levels 0.13 eV too high (12%). On SiC those of a C adatom over a second-layer C, which may not be the measured centre, were 2.01 eV too high (62%). On the hollow site, which was tried afterwards, its +1/0 level was 0.43 eV too low (13%), and its 0/−1 level 0.92 eV too high (28%). Against 46 measured levels of main-group defects in bulk crystals, placed in the middle of such stacks' channels, HSE06 gave a value for 43, and was 0.13 eV off on average (7% of the gap). That missed our marks, but beat predicting no change between like cases. Against 24 measured levels of transition metals placed likewise, HSE06 was 0.18 eV off on average (13% of the gap). That passed our check. Against 9 measured levels in insulators, which are less surely assigned, HSE06 gave a value for 7, and was 0.54 eV off on average (8% of the insulator's calculated gap), mostly too low. That missed our marks, but beat predicting no change between like cases. Against 36 measured valence offsets at insulators, HSE06 was 0.73 eV off on average (36% of their size), mostly too low. That missed our marks, but beat predicting no change between like cases. HSE06's isotropic hyperfine couplings were a median of 22% from 9 measured ones. That missed our marks, but beat predicting no change between like cases. A 4×4 k-mesh moved r²SCAN's formation energies of seven defects by up to 0.03 eV (about 1%) in a stack on Si that is 12 Å wide, and a Si vacancy's by 0.18 eV (about 5%) in one of 11 Å. The search for forms had one round unless the method says two, and it can miss a lower one, above all in a glass. After one round, a harder search put some charge over 0.1 eV lower in r²SCAN in 18 of 70 random defects, by 0.55 eV on average (19% of those formation energies) and up to 1.3. After two, a third round did so in 8 of 50 others, by 0.47 eV on average (23% of those formation energies) and up to 1.0. A state with fewer than two unpaired electrons had our DFT code's light search for lower electronic states, and its standard one lowered none of 180 such states. In 139 defects, VASP's r²SCAN levels on the same structures differed by 0.02 eV on average (0.8% of the first layer's HSE06 gap).", "conventions": "Edges, levels and orbitals count from each functional's own valence edge of 4H-SiC, where that layer comes nearest to the defect. A formation energy has the Fermi level there, and exchanges atoms with graphite. A solid element has its r²SCAN structure, a dense k-mesh, and no spin unless it's Cr, Mn, Fe, Co or Ni. Atoms keep their numbers in the clean stack. The near atoms' places count from the defect's centre, with z across the layers. Each is at its periodic image nearest that, so a bond may cross the cell's edge. An IAO charge is an atom's charge in our DFT code's intrinsic atomic orbitals. A distortion includes any shift of whole layers against each other, which so small a cell can exaggerate.", "the_site_in_the_clean_stack_in_HSE06": {"atoms": [{"atom": "C71", "bonds_angstrom": ["Si 1.878", "Si 1.878", "Si 1.878", "Si 1.881"], "bond_angles_degrees": [108.7, 108.9, 109.1, 109.6, 110.0, 110.6], "iao_charge": -1.07}], "distances_between_its_neighbours_angstrom": [3.05, 3.06, 3.06, 3.07, 3.08, 3.09]}, "band_edges_eV": {"HSE06": {"4H-SiC": {"valence": 0.0, "conduction": 3.13}, "amorphous SiO₂": {"valence": -2.34, "conduction": 5.13}}, "HISS": {"4H-SiC": {"valence": 0.0, "conduction": 3.67}, "amorphous SiO₂": {"valence": -2.68, "conduction": 5.86}}, "TASK": {"4H-SiC": {"valence": 0.0, "conduction": 2.96}, "amorphous SiO₂": {"valence": -2.17, "conduction": 6.32}}, "r²SCAN": {"4H-SiC": {"valence": 0.0, "conduction": 2.6}, "amorphous SiO₂": {"valence": -1.9, "conduction": 4.46}}, "G₀W₀ from HSE06, in the bulk crystal, on HSE06's scale, with no like correction to the defect's levels": {"known_error": "G₀W₀'s edges aren't shown to be better than the hybrids'. It has no vertex terms or vibrations, its gap of Si is 1.41 eV, or 26% over the 1.12 measured at room temperature, and a start from r²SCAN made seven crystals' gaps 6 to 15% narrower.", "4H-SiC": {"valence": -0.68, "conduction": 3.01}}}, "lowest held charges as the Fermi level rises through the gap of 4H-SiC": {"HSE06": ["+2", "+1", "0", "−2"], "HISS": ["+2", "+1", "0", "−2"], "TASK": ["+2", "+1", "0", "−2"], "r²SCAN": ["+2", "+1", "0", "−1", "−2"]}, "charge_transition_levels": [{"charges": "+2/+1", "eV": {"HSE06": 1.54, "HISS": 1.87, "TASK": 1.3, "r²SCAN": 1.13}, "against 4H-SiC": {"in the gap": ["HSE06", "HISS", "TASK", "r²SCAN"]}, "in_HSE06": {"both_charges_can_be_the_lowest": true, "mass_weighted_distortion_angstrom_root_u": 2.1, "from the edges of 4H-SiC, eV": {"over_valence": 1.54, "under_conduction": 1.59}, "from the edges of amorphous SiO₂, eV": {"over_valence": 3.88, "under_conduction": 3.59}, "at the fixed atoms of charge +2": {"vertical_level_eV": 2.05, "relaxation_energy_eV": 0.51}, "at the fixed atoms of charge +1": {"vertical_level_eV": 0.88, "relaxation_energy_eV": 0.66}, "eV in a cell of twice the area": 1.55}}, {"charges": "+1/0", "eV": {"HSE06": 1.65, "HISS": 2.0, "TASK": 1.4, "r²SCAN": 1.38}, "against 4H-SiC": {"in the gap": ["HSE06", "HISS", "TASK", "r²SCAN"]}, "in_HSE06": {"both_charges_can_be_the_lowest": true, "mass_weighted_distortion_angstrom_root_u": 2.2, "from the edges of 4H-SiC, eV": {"over_valence": 1.65, "under_conduction": 1.49}, "from the edges of amorphous SiO₂, eV": {"over_valence": 3.99, "under_conduction": 3.49}, "at the fixed atoms of charge +1": {"vertical_level_eV": 2.32, "relaxation_energy_eV": 0.68}, "at the fixed atoms of charge 0": {"vertical_level_eV": 0.93, "relaxation_energy_eV": 0.72}, "eV in a cell of twice the area": 1.66}}, {"charges": "0/−1", "eV": {"HSE06": 2.82, "HISS": 3.27, "TASK": 2.53, "r²SCAN": 2.32}, "against 4H-SiC": {"in the gap": ["HSE06", "HISS", "TASK", "r²SCAN"]}, "in_HSE06": {"both_charges_can_be_the_lowest": false, "note": "The two charges differ in their bonds, so the distortion and any relaxation energy include that rebonding, which may have a barrier.", "from the edges of 4H-SiC, eV": {"over_valence": 2.82, "under_conduction": 0.31}, "from the edges of amorphous SiO₂, eV": {"over_valence": 5.16, "under_conduction": 2.31}, "at the fixed atoms of charge 0": {"vertical_level_eV": 3.34, "relaxation_energy_eV": 0.51}, "at the fixed atoms of charge −1": {"vertical_level_eV": 2.09, "relaxation_energy_eV": 0.73}, "eV in a cell of twice the area": 2.83}}, {"charges": "0/−2", "eV": {"HSE06": 2.79, "HISS": 3.21, "TASK": 2.45, "r²SCAN": 2.34}, "against 4H-SiC": {"in the gap": ["HSE06", "HISS", "TASK", "r²SCAN"]}, "in_HSE06": {"both_charges_can_be_the_lowest": true, "mass_weighted_distortion_angstrom_root_u": 6.1, "note": "The two charges differ in their bonds, so the distortion and any relaxation energy include that rebonding, which may have a barrier.", "from the edges of 4H-SiC, eV": {"over_valence": 2.79, "under_conduction": 0.35}, "from the edges of amorphous SiO₂, eV": {"over_valence": 5.12, "under_conduction": 2.35}, "eV in a cell of twice the area": 2.83}}, {"charges": "−1/−2", "eV": {"HSE06": 2.75, "HISS": 3.15, "TASK": 2.36, "r²SCAN": 2.36}, "against 4H-SiC": {"in the gap": ["HSE06", "HISS", "TASK", "r²SCAN"]}, "in_HSE06": {"both_charges_can_be_the_lowest": false, "note": "The two charges differ in their bonds, so the distortion and any relaxation energy include that rebonding, which may have a barrier.", "from the edges of 4H-SiC, eV": {"over_valence": 2.75, "under_conduction": 0.38}, "from the edges of amorphous SiO₂, eV": {"over_valence": 5.09, "under_conduction": 2.38}, "at the fixed atoms of charge −1": {"vertical_level_eV": 3.43, "relaxation_energy_eV": 0.68}, "at the fixed atoms of charge −2": {"vertical_level_eV": 2.16, "relaxation_energy_eV": 0.59}, "eV in a cell of twice the area": 2.83}}], "U = E(q+1) + E(q−1) − 2E(q), in eV, by q": {"+1": {"HSE06": 0.11, "HISS": 0.13, "TASK": 0.1, "r²SCAN": 0.25}, "0": {"HSE06": 1.17, "HISS": 1.27, "TASK": 1.13, "r²SCAN": 0.94}, "−1": {"HSE06": -0.07, "HISS": -0.13, "TASK": -0.16, "r²SCAN": 0.04}}, "charge_states": [{"charge": "+2", "formation_energy_eV": {"HSE06": 1.64, "HISS": 1.45, "r²SCAN": 2.39}, "in_HSE06": {"net_spin_moment_mu_B": 0, "atoms": [{"atom": "Si85", "bonds_angstrom": {"C100": 1.832, "C73": 1.844, "C70": 1.848}, "bond_angles_degrees": [112.3, 112.9, 114.0], "iao_charge": 0.93, "iao_charge_in_the_clean_stack": 1.07}, {"atom": "Si88", "bonds_angstrom": {"C74": 1.845, "C103": 1.848, "C72": 1.852}, "bond_angles_degrees": [112.9, 113.7, 113.8], "iao_charge": 0.93, "iao_charge_in_the_clean_stack": 1.07}, {"atom": "Si56", "bonds_angstrom": {"C38": 1.846, "C40": 1.851, "C43": 1.858}, "bond_angles_degrees": [111.8, 112.3, 112.8], "iao_charge": 0.88, "iao_charge_in_the_clean_stack": 1.05}, {"atom": "Si83", "bonds_angstrom": {"C98": 1.841, "C68": 1.843, "C65": 1.849}, "bond_angles_degrees": [113.1, 113.3, 114.3], "iao_charge": 0.94, "iao_charge_in_the_clean_stack": 1.07}], "distances_across_the_defect_angstrom": {"Si85–Si56": 3.2, "Si88–Si56": 3.21, "Si56–Si83": 3.23, "Si85–Si83": 3.28, "Si88–Si83": 3.29, "Si85–Si88": 3.3}, "largest_move_of_a_host_atom_angstrom": {"within 5 Å": 0.13, "beyond": 0.06}, "localised_orbitals": [{"eV": 1.92, "spin": "both", "filling": 0.0, "share_on_the_near_atoms": 0.67, "largest_shares": {"Si56": 0.21, "Si83": 0.16, "Si88": 0.04, "C98": 0.04}}, {"eV": 2.02, "spin": "both", "filling": 0.0, "share_on_the_near_atoms": 0.72, "largest_shares": {"Si88": 0.29, "Si83": 0.09, "Si85": 0.06, "Si56": 0.06}}, {"eV": 2.11, "spin": "both", "filling": 0.0, "share_on_the_near_atoms": 0.73, "largest_shares": {"Si85": 0.27, "Si83": 0.12, "Si56": 0.05, "C73": 0.05}}], "included_correction_for_periodic_images_eV": 0.3, "near_atoms_angstrom": {"Si56": [0.01, 0.0, -1.94], "Si85": [1.36, -1.33, 0.63], "Si88": [0.45, 1.84, 0.65], "Si83": [-1.83, -0.54, 0.66], "C100": [1.25, -1.22, 2.46], "C38": [-1.7, -0.5, -2.45], "C40": [1.28, -1.24, -2.46], "C103": [0.42, 1.7, 2.49], "C68": [-2.96, 0.75, -0.01], "C43": [0.42, 1.73, -2.49], "C98": [-1.69, -0.5, 2.5], "C74": [2.13, 2.2, -0.01], "C72": [-0.87, 2.95, -0.04], "C65": [-2.11, -2.24, -0.01], "C73": [2.99, -0.74, 0.0], "C70": [0.84, -2.98, -0.02], "Si53": [-2.98, 0.75, -1.9]}}, "change of HSE06's formation energy in a cell of twice the area, eV": -0.03}, {"charge": "+1", "formation_energy_eV": {"HSE06": 3.18, "HISS": 3.32, "r²SCAN": 3.52}, "in_HSE06": {"net_spin_moment_mu_B": 1, "atoms": [{"atom": "Si85", "bonds_angstrom": {"C100": 1.843, "C70": 1.856, "C73": 1.897}, "bond_angles_degrees": [108.5, 110.4, 113.0], "iao_charge": 0.86, "iao_charge_in_the_clean_stack": 1.07}, {"atom": "Si88", "bonds_angstrom": {"C74": 1.859, "C72": 1.867, "C103": 1.908}, "bond_angles_degrees": [109.3, 109.4, 113.3], "iao_charge": 0.84, "iao_charge_in_the_clean_stack": 1.07}, {"atom": "Si56", "bonds_angstrom": {"C43": 1.861, "C38": 1.884, "C40": 1.885}, "bond_angles_degrees": [106.6, 111.5, 112.2], "iao_charge": 0.79, "iao_charge_in_the_clean_stack": 1.05}, {"atom": "Si83", "bonds_angstrom": {"C98": 1.854, "C65": 1.856, "C68": 1.899}, "bond_angles_degrees": [109.3, 110.6, 113.9], "iao_charge": 0.82, "iao_charge_in_the_clean_stack": 1.07}], "distances_across_the_defect_angstrom": {"Si88–Si56": 2.94, "Si85–Si83": 3.05, "Si85–Si56": 3.12, "Si85–Si88": 3.18, "Si56–Si83": 3.18, "Si88–Si83": 3.21}, "largest_move_of_a_host_atom_angstrom": {"within 5 Å": 0.12, "beyond": 0.06}, "hirshfeld_spins": {"Si83": 0.19, "Si56": 0.14, "Si88": 0.11, "Si85": 0.11}, "hyperfine_couplings_MHz": [{"atom": "Si83", "isotope": "Si-29", "isotropic": -169.1, "principal_values": [-221.4, -144.0, -141.9]}, {"atom": "Si56", "isotope": "Si-29", "isotropic": -136.6, "principal_values": [-171.5, -120.1, -118.1]}, {"atom": "Si88", "isotope": "Si-29", "isotropic": -121.1, "principal_values": [-147.2, -108.8, -107.3]}, {"atom": "Si85", "isotope": "Si-29", "isotropic": -61.9, "principal_values": [-87.3, -50.1, -48.4]}], "localised_orbitals": [{"eV": 1.02, "spin": "up", "filling": 1.0, "share_on_the_near_atoms": 0.78, "largest_shares": {"Si83": 0.17, "Si56": 0.13, "Si85": 0.11, "Si88": 0.11}}, {"eV": 2.21, "spin": "down", "filling": 0.0, "share_on_the_near_atoms": 0.74, "largest_shares": {"Si83": 0.15, "Si56": 0.14, "Si85": 0.12, "Si88": 0.09}}, {"eV": 2.5, "spin": "up", "filling": 0.0, "share_on_the_near_atoms": 0.68, "largest_shares": {"Si88": 0.19, "Si56": 0.14, "Si85": 0.07, "Si83": 0.06}}, {"eV": 2.55, "spin": "up", "filling": 0.0, "share_on_the_near_atoms": 0.72, "largest_shares": {"Si85": 0.2, "Si83": 0.15, "Si88": 0.07, "Si56": 0.06}}], "included_correction_for_periodic_images_eV": 0.08, "near_atoms_angstrom": {"Si56": [0.04, 0.11, -1.86], "Si88": [0.45, 1.77, 0.53], "Si85": [1.24, -1.31, 0.65], "Si83": [-1.72, -0.6, 0.69], "C38": [-1.66, -0.47, -2.42], "C103": [0.41, 1.67, 2.43], "C40": [1.27, -1.2, -2.44], "C68": [-2.92, 0.71, 0.01], "C73": [2.93, -0.74, 0.01], "C100": [1.25, -1.25, 2.49], "C72": [-0.87, 2.96, -0.06], "C74": [2.16, 2.22, -0.03], "C98": [-1.72, -0.53, 2.54], "C70": [0.83, -3.0, -0.01], "C65": [-2.14, -2.27, 0.0], "C43": [0.45, 1.8, -2.54], "Si53": [-2.96, 0.76, -1.87]}}, "change of HSE06's formation energy in a cell of twice the area, eV": -0.01, "higher_forms_without_the_electronic_search": {"r²SCAN": [{"eV_higher": 0.04, "net_spin_moment_mu_B": 1}, {"eV_higher": 0.1, "net_spin_moment_mu_B": 1}]}}, {"charge": "0", "formation_energy_eV": {"HSE06": 4.82, "HISS": 5.32, "r²SCAN": 4.9}, "in_HSE06": {"net_spin_moment_mu_B": 0, "atoms": [{"atom": "Si85", "bonds_angstrom": {"C100": 1.858, "C70": 1.865, "C73": 1.984}, "bond_angles_degrees": [103.5, 105.8, 112.8], "iao_charge": 0.76, "iao_charge_in_the_clean_stack": 1.07}, {"atom": "Si88", "bonds_angstrom": {"C74": 1.872, "C72": 1.878, "C103": 1.987}, "bond_angles_degrees": [105.1, 105.3, 113.0], "iao_charge": 0.76, "iao_charge_in_the_clean_stack": 1.07}, {"atom": "Si56", "bonds_angstrom": {"C43": 1.863, "C38": 1.925, "C40": 1.928}, "bond_angles_degrees": [101.2, 110.4, 110.8], "iao_charge": 0.71, "iao_charge_in_the_clean_stack": 1.05}, {"atom": "Si83", "bonds_angstrom": {"C65": 1.864, "C98": 1.871, "C68": 1.977}, "bond_angles_degrees": [104.5, 106.1, 113.2], "iao_charge": 0.73, "iao_charge_in_the_clean_stack": 1.07}], "distances_across_the_defect_angstrom": {"Si88–Si56": 2.66, "Si85–Si83": 2.75, "Si85–Si56": 3.07, "Si85–Si88": 3.1, "Si56–Si83": 3.11, "Si88–Si83": 3.13}, "largest_move_of_a_host_atom_angstrom": {"within 5 Å": 0.26, "beyond": 0.1}, "localised_orbitals": [{"eV": 1.08, "spin": "both", "filling": 1.0, "share_on_the_near_atoms": 0.79, "largest_shares": {"Si83": 0.14, "Si56": 0.12, "Si85": 0.12, "Si88": 0.11}}, {"eV": 3.21, "spin": "both", "filling": 0.0, "share_on_the_near_atoms": 0.56, "largest_shares": {"Si88": 0.15, "Si56": 0.11, "C103": 0.05, "Si85": 0.05}}, {"eV": 3.32, "spin": "both", "filling": 0.0, "share_on_the_near_atoms": 0.67, "largest_shares": {"Si85": 0.17, "Si83": 0.15, "Si88": 0.07, "C73": 0.05}}], "included_correction_for_periodic_images_eV": 0.0, "near_atoms_angstrom": {"Si56": [0.07, 0.22, -1.78], "Si88": [0.44, 1.71, 0.39], "Si85": [1.08, -1.31, 0.67], "Si83": [-1.58, -0.66, 0.7], "C103": [0.41, 1.63, 2.38], "C38": [-1.63, -0.44, -2.4], "C68": [-2.86, 0.69, 0.03], "C40": [1.26, -1.16, -2.41], "C73": [2.87, -0.75, 0.04], "C100": [1.25, -1.28, 2.52], "C72": [-0.86, 2.98, -0.08], "C74": [2.18, 2.24, -0.05], "C98": [-1.72, -0.56, 2.56], "C70": [0.83, -3.04, 0.0], "C65": [-2.15, -2.3, 0.01], "C43": [0.46, 1.86, -2.59], "Si53": [-2.93, 0.76, -1.85]}}, "change of HSE06's formation energy in a cell of twice the area, eV": 0.0, "higher_forms_without_the_electronic_search": {"r²SCAN": [{"eV_higher": 0.06, "net_spin_moment_mu_B": 0}, {"eV_higher": 0.21, "net_spin_moment_mu_B": 0}]}}, {"charge": "−1", "formation_energy_eV": {"HSE06": 7.64, "HISS": 8.6, "r²SCAN": 7.21}, "in_HSE06": {"net_spin_moment_mu_B": 1, "atoms": [{"atom": "Si85", "bonds_angstrom": {"C100": 1.919, "C70": 1.942, "C73": 2.05, "Si83": 2.538}, "bond_angles_degrees": [96.4, 96.9, 98.6, 98.8, 105.9, 154.3], "iao_charge": 0.73, "iao_charge_in_the_clean_stack": 1.07}, {"atom": "Si88", "bonds_angstrom": {"C74": 1.885, "C72": 1.92, "C103": 1.944}, "bond_angles_degrees": [106.0, 108.6, 109.6], "iao_charge": 0.63, "iao_charge_in_the_clean_stack": 1.07}, {"atom": "Si56", "bonds_angstrom": {"C43": 1.9, "C40": 1.902, "C38": 1.924}, "bond_angles_degrees": [105.5, 108.4, 110.5], "iao_charge": 0.57, "iao_charge_in_the_clean_stack": 1.05}, {"atom": "Si83", "bonds_angstrom": {"C65": 1.887, "C98": 1.891, "C68": 1.986, "Si85": 2.538}, "bond_angles_degrees": [98.8, 98.9, 103.0, 104.0, 113.7, 138.4], "iao_charge": 0.69, "iao_charge_in_the_clean_stack": 1.07}], "distances_across_the_defect_angstrom": {"Si85–Si83": 2.54, "Si85–Si56": 2.83, "Si85–Si88": 2.84, "Si88–Si56": 2.93, "Si56–Si83": 3.1, "Si88–Si83": 3.11}, "new_bonds_angstrom": {"Si83–Si85": 2.54}, "largest_move_of_a_host_atom_angstrom": {"within 5 Å": 0.35, "beyond": 0.05}, "hirshfeld_spins": {"Si88": 0.22, "Si56": 0.17, "Si85": 0.1, "C103": 0.06}, "hyperfine_couplings_MHz": [{"atom": "Si88", "isotope": "Si-29", "isotropic": -327.5, "principal_values": [-391.2, -298.0, -293.3]}, {"atom": "Si56", "isotope": "Si-29", "isotropic": -263.4, "principal_values": [-314.7, -238.3, -237.3]}, {"atom": "C103", "isotope": "C-13", "isotropic": 47.3, "principal_values": [41.8, 42.1, 58.0]}, {"atom": "C40", "isotope": "C-13", "isotropic": 15.5, "principal_values": [12.1, 12.2, 22.0]}], "localised_orbitals": [{"eV": 1.74, "spin": "up", "filling": 1.0, "share_on_the_near_atoms": 0.79, "largest_shares": {"Si83": 0.17, "Si88": 0.12, "Si85": 0.11, "Si56": 0.11}}, {"eV": 1.91, "spin": "down", "filling": 1.0, "share_on_the_near_atoms": 0.79, "largest_shares": {"Si83": 0.16, "Si56": 0.14, "Si88": 0.1, "Si85": 0.1}}, {"eV": 2.23, "spin": "up", "filling": 1.0, "share_on_the_near_atoms": 0.76, "largest_shares": {"Si56": 0.19, "Si88": 0.19, "Si85": 0.09, "C103": 0.06}}, {"eV": 3.37, "spin": "down", "filling": 0.0, "share_on_the_near_atoms": 0.64, "largest_shares": {"Si88": 0.18, "Si56": 0.13, "Si85": 0.07, "C103": 0.05}}, {"eV": 3.79, "spin": "up", "filling": 0.0, "share_on_the_near_atoms": 0.59, "largest_shares": {"Si85": 0.14, "Si83": 0.09, "Si88": 0.07, "C73": 0.05}}, {"eV": 3.91, "spin": "down", "filling": 0.0, "share_on_the_near_atoms": 0.41, "largest_shares": {"Si85": 0.1, "Si83": 0.06, "Si88": 0.05, "Si56": 0.04}}], "included_correction_for_periodic_images_eV": 0.07, "near_atoms_angstrom": {"Si85": [0.94, -1.12, 0.59], "Si83": [-1.55, -0.67, 0.7], "Si88": [0.49, 1.68, 0.57], "Si56": [0.08, 0.05, -1.83], "C68": [-2.85, 0.67, 0.02], "C73": [2.87, -0.73, 0.01], "C38": [-1.65, -0.5, -2.46], "C100": [1.23, -1.22, 2.49], "C72": [-0.83, 2.93, -0.04], "C103": [0.42, 1.72, 2.51], "C70": [0.82, -2.96, -0.02], "C40": [1.3, -1.24, -2.52], "C74": [2.18, 2.25, -0.02], "C43": [0.46, 1.77, -2.55], "C98": [-1.74, -0.53, 2.58], "C65": [-2.18, -2.31, 0.0], "Si53": [-2.92, 0.72, -1.86]}}, "change of HSE06's formation energy in a cell of twice the area, eV": 0.0, "higher_forms_without_the_electronic_search": {"r²SCAN": [{"eV_higher": 0.07, "net_spin_moment_mu_B": 1, "new_bonds_angstrom": {"Si56–Si88": 2.52}}, {"eV_higher": 0.18, "net_spin_moment_mu_B": 1, "new_bonds_angstrom": {"Si56–Si83": 2.56}}]}}, {"charge": "−2", "formation_energy_eV": {"HSE06": 10.4, "HISS": 11.74, "r²SCAN": 9.57}, "in_HSE06": {"net_spin_moment_mu_B": 0, "atoms": [{"atom": "Si85", "bonds_angstrom": {"C100": 2.057, "C73": 2.149, "C70": 2.173, "Si83": 2.447, "Si88": 2.456, "Si56": 2.501}, "iao_charge": 0.53, "iao_charge_in_the_clean_stack": 1.07}, {"atom": "Si88", "bonds_angstrom": {"C74": 1.902, "C103": 1.91, "C72": 1.969, "Si85": 2.456}, "bond_angles_degrees": [100.4, 101.6, 104.5, 105.0, 113.0, 132.3], "iao_charge": 0.61, "iao_charge_in_the_clean_stack": 1.07}, {"atom": "Si56", "bonds_angstrom": {"C40": 1.877, "C38": 1.929, "C43": 1.942, "Si85": 2.501}, "bond_angles_degrees": [90.2, 105.1, 108.8, 109.7, 119.9, 121.4], "iao_charge": 0.56, "iao_charge_in_the_clean_stack": 1.05}, {"atom": "Si83", "bonds_angstrom": {"C98": 1.904, "C65": 1.907, "C68": 1.956, "Si85": 2.447}, "bond_angles_degrees": [100.8, 101.7, 104.2, 105.1, 113.3, 131.9], "iao_charge": 0.62, "iao_charge_in_the_clean_stack": 1.07}], "distances_across_the_defect_angstrom": {"Si85–Si83": 2.45, "Si85–Si88": 2.46, "Si85–Si56": 2.5, "Si88–Si56": 3.09, "Si56–Si83": 3.11, "Si88–Si83": 3.11}, "new_bonds_angstrom": {"Si56–Si85": 2.5, "Si83–Si85": 2.45, "Si85–Si88": 2.46}, "largest_move_of_a_host_atom_angstrom": {"within 5 Å": 0.65, "beyond": 0.07}, "localised_orbitals": [{"eV": 2.25, "spin": "both", "filling": 1.0, "share_on_the_near_atoms": 0.79, "largest_shares": {"Si83": 0.2, "Si85": 0.13, "C73": 0.09, "Si56": 0.07}}, {"eV": 2.3, "spin": "both", "filling": 1.0, "share_on_the_near_atoms": 0.78, "largest_shares": {"Si56": 0.16, "Si88": 0.16, "Si85": 0.12, "C70": 0.06}}], "included_correction_for_periodic_images_eV": 0.28, "near_atoms_angstrom": {"Si85": [0.82, -0.8, 0.46], "Si56": [0.12, -0.1, -1.84], "Si88": [0.54, 1.62, 0.69], "Si83": [-1.6, -0.63, 0.7], "C100": [1.2, -1.17, 2.45], "C68": [-2.89, 0.68, 0.02], "C72": [-0.8, 2.88, 0.0], "C73": [2.92, -0.71, -0.02], "C38": [-1.65, -0.54, -2.47], "C70": [0.8, -2.92, -0.04], "C43": [0.46, 1.69, -2.5], "C74": [2.2, 2.27, 0.0], "C103": [0.42, 1.77, 2.59], "C65": [-2.18, -2.3, 0.0], "C98": [-1.77, -0.51, 2.59], "C40": [1.34, -1.31, -2.59], "Si53": [-2.92, 0.69, -1.86]}}, "change of HSE06's formation energy in a cell of twice the area, eV": 0.08, "higher_forms_without_the_electronic_search": {"r²SCAN": [{"eV_higher": 0.09, "net_spin_moment_mu_B": 0, "new_bonds_angstrom": {"Si56–Si88": 2.45, "Si83–Si88": 2.45, "Si85–Si88": 2.44}}, {"eV_higher": 0.14, "net_spin_moment_mu_B": 0, "new_bonds_angstrom": {"Si56–Si83": 2.49, "Si83–Si85": 2.44, "Si83–Si88": 2.45}}, {"eV_higher": 0.67, "net_spin_moment_mu_B": 0, "new_bonds_angstrom": {"Si56–Si83": 2.43, "Si56–Si85": 2.38, "Si56–Si88": 2.4}}]}}], "to_add_to_HSE06's_formation_energies_eV": {"with C from 4H-SiC that is in equilibrium with the element Si": -0.55}, "charges_tried_and_not_held": {"r²SCAN": {"+4": "a hole lay in the stack's own filled states, wholly or in part", "+3": "a hole lay in the stack's own filled states, wholly or in part"}}, "agreement_of_the_functionals": {"formation_energies_of_one_sign": "5 of 5"}, "run_times": ["r²SCAN relaxation in our DFT code, 28 runs (282 to 283 atoms): 42 to 858 s each on 16 vCPUs (AMD EPYC, Intel Xeon, Intel Xeon 6975P-C).", "search of the defect's forms with the learned potential PET-MAD, 2 runs (282 atoms): 601 to 693 s each on 16 vCPUs (Intel Xeon).", "r²SCAN single point with a search for lower states in our DFT code (283 atoms): 96 s on 16 vCPUs (AMD EPYC).", "r²SCAN rough single points on the proposed forms in our DFT code, 4 runs (282 atoms): 80 to 148 s each on 16 vCPUs (AMD EPYC, AMD EPYC 9755, Intel Xeon Platinum 8488C).", "r²SCAN relaxation in our DFT code, 34 runs (282 atoms): 10 to 29 s each on one H100.", "relaxations with a learned potential, and not DFT, 10 runs (282 atoms): 6 to 18 s each on one shared H100.", "r²SCAN single point with a search for lower states in our DFT code, 5 runs (282 atoms): 13 to 18 s each on one H100.", "HSE06 relaxation in our DFT code (283 atoms): 272 s on 16 vCPUs (AMD EPYC).", "HSE06 single point with a search for lower states in our DFT code, 14 runs (282 to 283 atoms): 31 to 120 s each on one H100.", "HSE06 relaxation in our DFT code, 11 runs (282 to 565 atoms): 20 to 87 s each on one H100.", "HISS single point with a search for lower states in our DFT code, 5 runs (282 atoms): 46 to 48 s each on one H100.", "HISS single point with a search for lower states in our DFT code (283 atoms): 56 s on one H200.", "TASK single point with a search for lower states in our DFT code, 5 runs (282 atoms): 11 to 15 s each on one H100.", "TASK single point with a search for lower states in our DFT code (283 atoms): 86 s on 16 vCPUs (AMD EPYC).", "HSE06 relaxation in our DFT code (566 atoms): 36 s on one H200."]}